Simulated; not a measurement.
{"formula": "CuAu6Zn8", "space_group": "R-3", "property": "Mössbauer parameters", "of": {"nucleus": "197Au"}, "method": {"name": "r²SCAN", "program": "dft", "known_error": "Those of linear gold(I) were 11 to 38% too small, and those of square-planar gold(III) up to 1.9 mm/s off, most of all where the measured one is near zero."}, "notes": ["Spin–orbit coupling is left out, which can move the gradients at and beside Au. In our tests it moved some heavy elements' by next to nothing, and Bi's in Bi₂Se₃ by over half.", "The line was fitted to shifts from −1.47 to +2.45 mm/s, so one outside that range may be further off."], "structure": {"cell": {"a": 7.444, "c": 15.995}, "sites": [["Cu", "3a", 0, 0, 0], ["Au", "18f", 0.0002, 0.3349, 0.6108], ["Zn", "6c", 0, 0, 0.3358], ["Zn", "18f", 0.0011, 0.3307, 0.1181]], "relaxed_in": "r²SCAN", "starting_structure": "a calculated one from the Alexandria database"}, "values": {"sites": {"Au": {"isomer_shift_mm_per_s": null, "quadrupole_splitting_mm_per_s": -0.61, "Vzz_1e21_V_per_m2": -5.59, "asymmetry": 0.46, "Vzz_axis": "at 15° to its shortest bond (to Zn)"}}}, "ground_state": {"method": "r²SCAN", "program": "dft", "energy_above_hull_meV_per_atom": 34, "magnetic_order": "none"}, "notes_on_the_results": {"notes": ["The parameters are for atoms at rest. Velocities are for the γ ray of 77.3 keV. The splitting has the sign of eQVzz, for the ground level's tabulated quadrupole moment Q of +547 mb (Stone, IAEA, INDC(NDS)-0833, 2021).", "At Au the isomer shift comes out as +3.51 mm/s.", "At Au, a coarser mesh of k-points changes the quadrupole splitting by 0.05 mm/s.", "By Löwdin's projections in the DFT code, Au's d orbitals hold 9.78 electrons, and dxy + dx²−y² − (dxz + dyz)/2 − dz² is +0.01, with z along the axis of Vzz. These counts move charge from anions to cations, so they compare only between sites with like neighbours, and to about 0.03 electron. A positive imbalance makes Vzz more positive, but uneven p orbitals, which aren't counted, often outweigh it.", "The isomer shift is against a source in Pt, from the density at the nucleus by a straight line that is fitted to the measured shifts of 12 sites. It misses those by nearly a fifth of their range, so the shift isn't given as a value."]}, "run_times": {"this_property": ["r²SCAN single point with electric field gradients (15 atoms, 784 k-points): 89 s on 4 vCPUs (Intel Xeon).", "r²SCAN single point with electric field gradients on a coarser k-mesh as a check (15 atoms, 448 k-points): 86 s on 4 vCPUs (Intel Xeon).", "r²SCAN single point (15 atoms, 448 k-points): 17 s on 16 vCPUs (AMD EPYC).", "Together these used 16 vCPU-minutes."]}}